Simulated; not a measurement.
{"step": "MoF6* → MoF5* + F*", "covered_by": "I*, 7 in the cell, or 5.2 a nm²", "face": "Mo₃Si(110)", "about": "Part of a network of reactions for the thermal atomic layer deposition of Mo3Si on itself. The slab was cut from the crystal at rev-vdW-DF2's lattice (a = 4.891 Å), and is 6.7 Å thick, with its lowest 44% of atoms held and Si outermost. In rev-vdW-DF2 it had the lowest surface energy of 15 endings of 5 low-index faces that aren't polar, each in its smallest cell, at chemical potentials midway between those of the film's equilibria with its two neighbouring solids. In rev-vdW-DF2's tests of this slab with Cl, CO and an adatom, a finer k-mesh than the energies' moved an energy of adsorption by up to 0.008 eV (0.5%), a wider cell (where the site was the same) by 0.005 eV (0.3%), and more held layers by 0.05 eV (3.1%), where the percentages are of those energies' mean size.", "method": "Plane-wave PAW DFT in our DFT code. rev-vdW-DF2 made the structures and vibrations, from starts that learned potentials proposed, and r²SCAN+rVV10, optB88-vdW and RPBE are single points on those structures. optB88-vdW is close kin to rev-vdW-DF2, so their agreement shows little. RPBE has no dispersion, so it binds large fragments too weakly, to the slab and to each other. A star marks what is adsorbed. Energies are electronic, with no zero-point energy unless they say so. PET-MAD ran with D3 dispersion. The slab is Mo48Si24, with its lowest 32 atoms held, in a cell of 1.35 nm² by 25 Å, with a dipole correction. Its k-mesh is 2×2 shifted for structures and 3×3 shifted for energies, which are extrapolated from a Gaussian smearing of 0.2 eV. Each energy had a search for lower electronic states. rev-vdW-DF2's also tested for a magnet, and the other methods have spin only where it found one. In a bond or a structure the slab's atoms are marked (s) and the layer's (l), and z is from the slab's highest atom under the layer alone. Atoms count as bonded within 1.22 times the sum of their covalent radii plus 0.1 Å, and hollows of different stacking aren't told apart. Wavenumbers are with the slab held still, so by the reduced mass the stretch of a bond to one of its atoms is too low, by up to about half where that atom is much the lighter. The layer is held still too, so the stretch of a heavy atom's bond to one of its light atoms can be several times too low. The layer's copies are spectators, and whatever the equation names is added to them. Every structure has that same count, which stay whole on the slab but are arranged anew, and its energy is taken against the layer alone, as its own search arranged it, which needn't be the lowest way. What is added can squeeze the spectators into the rest of a small cell, which can cost more than on a wide face at this coverage. Only a metal atom that is added, bare or in a complex, may bond to spectators, and not if one of its ligands is their like. Any other bond to one counts as another species, and so as another step. Whether such a layer would form, or last at a process's temperature, isn't tested here. Each reactant and product is at its lowest found, in a cell of its own with the whole layer. But MoF6* was sought by landing the free molecule, so a lower form may lie behind a barrier. A path may pass through such a form, and the values still count from the given one.", "the_layer_alone_in_rev-vdW-DF2": {"copies_by_their_bonds": {"I to 1 Mo and 1 Si": 7}}, "search": "The learned potential PET-MAD began 18 scans and 40 guesses with the bonds half made, tried tops in 160 further arrangements of the spectators, and refined the lowest. DFT tried 2 of its lowest paths, and a lower one may exist. Moves between sites, of the spectators too, are taken to be faster than the step.", "known_errors": ["Against 15 barriers of small molecules on Ru, Rh, Ir and NiAl, derived from measurements (three are those of functionals that match molecular beams, one of them RPBE), the mean absolute error was 0.41 eV (46% of the mean size) in rev-vdW-DF2, 0.50 (55%) in r²SCAN+rVV10, 0.35 (39%) in optB88-vdW and 0.16 (18%) in RPBE. On average rev-vdW-DF2 put the 7 from the gas 0.56 eV (77%) too low, the 5 splittings on the surface 0.29 eV (31%) too low and the 3 recombinations 0.28 eV (22%) too high. In rev-vdW-DF2, 29 differences between them of over 0.2 eV (0.87 on average) were 58% off, and 86% had the right sign. So rev-vdW-DF2 missed our pass mark (0.2 eV and 25%, with differences under 50% off and 85% right in sign). RPBE met it. Trends between faces are barely tested. No measured case had a halogen, a precursor or a large ligand, or was on Mo or a silicide.", "In all 26 whole reactions that were checked against tabulated enthalpies (of metal halides, carbonyls and RuO₄), all four methods put the way from the gaseous precursor to the film too far uphill, by a mean 1.6 to 1.9 eV a molecule (47% to 57% of the mean size). Their spread doesn't show this error, and how it's shared among the steps is unknown.", "That check is of clean faces. Among spectators only two values were checked, water's binding among O on Ru and CO's barrier to burning among O on Rh (with 0.44 of a layer, against the measured 0.5), and the mean absolute error was 0.18 eV (20% of the mean size) in rev-vdW-DF2, 0.33 (37%) in r²SCAN+rVV10, 0.18 (21%) in optB88-vdW and 0.27 (30%) in RPBE. These are too few for a pass.", "A lower arrangement may exist. A fragment that is no step's reactant has seldom had such a start.", "Of 161 random states and tops on covered faces, a search twice as long from another seed found one lower by over 0.1 eV for 29 (18%), by 1.12 eV at most, and only a higher one for 25. It found one for 1 of the 2 that had none.", "In 14 random cases with no spin in the narrower cells, VASP's r²SCAN+rVV10 gave the saddles' heights over their two ends within 0.008 eV of this program's on average (1.0% of their mean size), and 0.04 eV at worst."], "outcome": "The top is a saddle that was converged on DFT's forces, with a negative curvature along its mode. DFT relaxations from its two sides gave the structures before and after it. Those could stop at 0.05 eV/Å, so either may be a shelf and no true minimum.", "top_above_the_reactants_eV": {"covered": {"rev-vdW-DF2": 0.41, "r²SCAN+rVV10": 0.43, "optB88-vdW": 0.42, "RPBE": 0.21, "range": "0.22 eV, 60% of their mean size (0.02 eV without RPBE)"}, "clean": {"rev-vdW-DF2": 0.56, "r²SCAN+rVV10": 0.92, "optB88-vdW": 0.66, "RPBE": 1.03}}, "top_above_the_free_molecule_eV": {"covered": {"rev-vdW-DF2": -1.21, "r²SCAN+rVV10": -1.76, "optB88-vdW": -1.46, "RPBE": -0.21, "range": "1.55 eV, 134% of their mean size (0.55 eV without RPBE)", "signs": "agree"}, "clean": {"rev-vdW-DF2": -1.42, "r²SCAN+rVV10": -1.67, "optB88-vdW": -1.56, "RPBE": -0.22}}, "rise_of_the_top_from_the_clean_face_eV": {"rev-vdW-DF2": 0.21, "r²SCAN+rVV10": -0.09, "optB88-vdW": 0.1, "RPBE": 0.01, "range": "0.30 eV, 293% of their mean size (0.30 eV without RPBE)", "signs": "differ"}, "rates": {"about": "By transition-state theory, at kT/h over the highest in free energy of the top and the two sides, with no tunnelling, diffusion or count of equivalent paths. Where two fragments meet, a constant is per site, and is to be multiplied by both coverages. The adsorbate's atoms vibrate harmonically on a rigid slab, with imaginary modes and those under 50 cm⁻¹ raised to that, which understates the entropy of what is loosely bound. They leave out the layer's own vibrations and the entropy of its arrangements. The products apart have no energy here, so no rise to them is counted.", "°C": [200, 300, 400], "forward": {"rev-vdW-DF2_zero_point_change_to_the_top_eV": 0.0, "rev-vdW-DF2_prefactor_over_the_top_at_300_°C_per_s": "2.7e+12", "log10_rate_constant_per_s": {"rev-vdW-DF2": [8.0, 8.8, 9.3], "r²SCAN+rVV10": [7.8, 8.6, 9.2], "optB88-vdW": [7.9, 8.7, 9.3], "RPBE": [10.2, 10.6, 10.9], "range": [2.4, 2.0, 1.7], "range_without_RPBE": [0.2, 0.2, 0.1]}}, "from_the_gas": {"about": "Of an ideal gas that is trapped at every collision, and then either leaves or takes this step, on 15 sites a nm². It assumes a free way to where the path begins, which may be a ready hole in the layer, so the real chance may be orders of magnitude lower.", "collisions_per_site_and_s_at_10_Pa": [5600.0, 5100.0, 4700.0], "log10_chance_per_collision_if_the_way_in_is_free": {"rev-vdW-DF2": [0.0, 0.0, 0.0], "r²SCAN+rVV10": [0.0, 0.0, 0.0], "optB88-vdW": [0.0, 0.0, 0.0], "RPBE": [-1.3, -1.5, -1.7], "range": [1.3, 1.5, 1.7], "range_without_RPBE": [0.0, 0.0, 0.0]}}}, "in_rev-vdW-DF2": {"apart": {"MoF6*": "F to 1 Mo; F to 1 Si", "MoF5*": "Mo to 3 Mo and 3 Si; F to 1 Mo; F to 1 Si (×3)"}, "along_the_path": {"before": {"eV_against_the_top_on_the_structures_mesh": -0.42, "parting_Mo1–F7_Å": 2.16, "bonded": "F to 1 Mo; F to 1 Si"}, "top": {"eV_against_the_top_on_the_structures_mesh": 0.0, "parting_Mo1–F7_Å": 3.33, "bonded": "F to 1 Mo; F to 1 Si; Mo to a spectator's I"}, "after": {"eV_against_the_top_on_the_structures_mesh": -0.21, "parting_Mo1–F7_Å": 3.8, "bonded": "F to 1 Mo; F to 1 Si; Mo to a spectator's I"}}, "at_the_top": {"bonds_to_the_slab_Å": {"F5–Mo(s)": [2.15], "F7–Si(s)": [1.64]}, "own_bonds_Å": {"Mo1–F2": 1.85, "Mo1–F3": 1.85, "Mo1–F4": 1.89, "Mo1–F5": 2.05, "Mo1–F6": 1.84}, "bader_charge_e": -1.38, "bader_charges_e": {"Mo1": 2.54, "F2": -0.6, "F3": -0.59, "F4": -0.58, "F5": -0.72, "F6": -0.55, "F7": -0.87}, "work_function_eV": {"the_layer_alone": 4.86, "with_it": 5.47}, "moment_of_the_cell_μB": 1.43, "wavenumbers_cm-1": "26i 48 59 70 95 110 135 144 160 168 182 210 215 233 251 423 590 610 639 660 682", "to_the_nearest_spectators_Å": ["Mo1–I(l) 3.37", "F2–I(l) 2.95", "F3–I(l) 3.01", "F7–I(l) 3.36"], "structure_Å": "Mo1 0.00 0.00 3.65; F2 0.09 -1.82 3.31; F3 -1.14 1.44 3.85; F4 -0.19 -0.39 5.49; F5 0.16 0.31 1.63; F6 1.66 0.76 3.91; F7 2.64 -0.58 1.70; Mo(s) 0.05 0.12 -0.51; Si(s) 2.49 -0.83 0.09; I(l) -2.87 -1.02 2.22; I(l) 1.34 -4.18 2.07; I(l) -2.96 3.01 2.03; I(l) 5.17 -2.76 2.09"}}, "notes": ["The two faces' tops are bound in unlike ways, so their difference includes a change of path."], "doubts": ["The barrier to getting through the layer from the gas has no estimate here, and may be what limits this step.", "Some of these results are doubtful; see the notes after them."], "notes_on_the_results": {"doubts": ["In rev-vdW-DF2 1 of 4 starts of MoF5* on the clean face didn't stay as they were. The lowest of those became MoF4* + F*, 0.06 eV above the given state, which may be short-lived."]}, "run_times": ["a search for a fragment's layers with the learned potential PET-MAD (84 atoms): 1,198 s on 16 vCPUs (AMD EPYC).", "anneals by molecular dynamics, and relaxations with a learned potential, and not DFT (79 atoms): 34 s on one shared H100.", "relaxations with a learned potential, and not DFT (79 atoms): 1 s on one shared H100.", "rev-vdW-DF2 relaxation of a slab in our DFT code, 4 runs (79 atoms): 76 to 94 s each on 16 vCPUs (AMD EPYC).", "rev-vdW-DF2 single point on a slab in our DFT code, with a search for lower electronic states, 4 runs (79 to 86 atoms): 55 to 550 s each on 16 vCPUs (AMD EPYC).", "a search for a fragment's poses with the learned potential PET-MAD (79 atoms): 708 s on 16 vCPUs (AMD EPYC).", "a search for a step's saddles with the learned potential PET-MAD, 2 runs (79 to 86 atoms): 2,079 to 3,098 s each on 16 vCPUs (AMD EPYC, Intel Xeon).", "a search for a fragment's poses among spectators with the learned potential PET-MAD (86 atoms): 373 s on 16 vCPUs (Intel Xeon).", "rev-vdW-DF2 search for a saddle and its ends in our DFT code, with the learned potential PET-MAD choosing the steps (86 atoms): 1,085 s on 16 vCPUs (AMD EPYC).", "r²SCAN+rVV10 single point on a slab in our DFT code, with a search for lower electronic states, 2 runs (79 to 86 atoms): 261 to 684 s each on 16 vCPUs (AMD EPYC).", "optB88-vdW single point on a slab in our DFT code, with a search for lower electronic states, 2 runs (79 to 86 atoms): 75 to 386 s each on 16 vCPUs (AMD EPYC).", "RPBE single point on a slab in our DFT code, with a search for lower electronic states, 2 runs (79 to 86 atoms): 43 to 432 s each on 16 vCPUs (AMD EPYC).", "rev-vdW-DF2 force constants of an adsorbate by finite differences in our DFT code, 2 runs (86 atoms): 698 to 763 s each on 16 vCPUs (AMD EPYC, Intel Xeon)."]}